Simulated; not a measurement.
{"formula": "TiRuF6", "space_group": "R-3", "property": "effective masses", "method": {"name": "r²SCAN+U without spin–orbit coupling or phonons, as the bare bands' conductivity masses, averaged over each edge's carriers at 300 K", "program": "The DFT code and BoltzTraP2 26.3.1"}, "notes": ["A carrier's mass is the harmonic mean over directions.", "The distance to the next band is the least at one k-point, among the states within 0.1 eV of the edge.", "Spin–orbit coupling splits a degenerate valence top, and can make the holes' density-of-states mass lighter.", "Coordinates of k are in the reciprocal axes of the conventional cell.", "The remaining notes are on the crystal's structure and ground state.", "In our tests on five chlorides and bromides, the gap in r²SCAN with a U was up to 1.5 eV too narrow. We have tested no fluoride, whose gap may be several eV too narrow."], "caution": "Some of these results are doubtful; see the notes after them.", "structure": {"cell": {"a": 5.123, "c": 13.739}, "sites": [["Ti", "3a", 0, 0, 0], ["Ru", "3b", 0, 0, 0.5], ["F", "18f", 0.0148, 0.3863, 0.7462]], "relaxed_in": "r²SCAN+U (U = 1.4 eV on Ti)", "starting_structure": "a calculated one from the Alexandria database"}, "values": {"electron_mass_mₑ": 2.4, "electron_masses_by_direction_mₑ": {"in the ab plane": 2.6, "along c": 2.1}, "electron_density_of_states_mass_mₑ": 8.2, "effective_density_of_conduction_states_at_300_K_per_cm3": 5.9e+20, "conduction_bottom_at": "near k = (0.01, 0.26, 0.51)", "distance_to_the_next_conduction_band_eV": 0.0, "hole_mass_mₑ": 6.6, "hole_masses_by_direction_mₑ": {"in the ab plane": 9.3, "along c": 4.2}, "hole_density_of_states_mass_mₑ": 16, "effective_density_of_valence_states_at_300_K_per_cm3": 1.6e+21, "valence_top_at": "zone-boundary point k = (0, 0, 1.5)", "distance_to_the_next_valence_band_eV": 0.0}, "ground_state": {"method": "r²SCAN+U", "program": "dft", "energy_above_hull_meV_per_atom": 69, "magnetic_order": "none"}, "notes_on_the_results": {"notes": ["Two bands meet at the valence top, to within 5 meV.", "The gap of these bands, 0.94 eV, is well under HSE06's with spin–orbit coupling, 1.80, but HSE06 can overstate the gaps of such compounds, so either may be the nearer."], "on_the_method": {"known_error": "We have no test on bands as narrow as its holes', whose masses depend strongly on the functional and the U, and whose real carriers often hop as small polarons."}}, "run_times": {"this_property": ["r²SCAN+U single point with band energies, 2 runs (8 atoms, 432 k-points): 7 s (bands at 1 k-point) and 15 s (bands at 90 k-points) on 4 vCPUs (AMD EPYC).", "r²SCAN+U single point with band energies, 4 runs (8 atoms, 432 k-points): from 8 s (bands at 271 k-points) to 10 s (bands at 320 k-points) on 16 vCPUs (AMD EPYC), summing to 37 s.", "BoltzTraP2, band interpolation and Boltzmann transport (8 atoms, 6 bands, 630 irreducible k-points): 15 s on 4 vCPUs (AMD EPYC).", "Together these used 12 vCPU-minutes."]}}